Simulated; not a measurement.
{"formula": "Ba3Mn2RuO9", "space_group": "R3m", "property": "effective masses", "method": {"name": "r²SCAN+U without spin–orbit coupling or phonons, as the bare bands' conductivity masses, averaged over each edge's carriers at 300 K", "program": "The DFT code and BoltzTraP2 26.3.1"}, "notes": ["A carrier's mass is the harmonic mean over directions.", "The distance to the next band is the least at one k-point, among the states within 0.1 eV of the edge.", "The masses are averaged over magnetic domains.", "The moments are held in their order, which a real crystal may have lost at 300 K. Another order, even of nearly the same energy, can halve or double a heavy mass.", "These masses can depend strongly on the U, and with the same U two codes differed by a quarter in one of our tests. Real carriers in such a crystal may hop as small polarons, which are left out.", "The remaining notes are on the crystal's structure and ground state.", "r²SCAN+U can choose the wrong magnetic order, or give one to a crystal that really has none."], "caution": "Some of these results are doubtful; see the notes after them.", "structure": {"cell": {"a": 5.711, "c": 21.327}, "sites": [["Ba", "3a", 0, 0, 0], ["Ba", "3a", 0, 0, 0.217], ["Ba", "3a", 0, 0, 0.4371], ["Mn", "3a", 0, 0, 0.7204], ["Mn", "3a", 0, 0, 0.8366], ["Ru", "3a", 0, 0, 0.6014], ["O", "9b", 0.1466, 0.8534, 0.7776], ["O", "9b", 0.1706, 0.8294, 0.5508], ["O", "9b", 0.1831, 0.8169, 0.3302]], "relaxed_in": "r²SCAN+U (U = 1.7 eV on Mn)", "starting_structure": "a calculated one from the Materials Project"}, "values": {"electron_mass_mₑ": 18, "electron_masses_by_direction_mₑ": {"in the ab plane": 15, "along c": 32}, "electron_density_of_states_mass_mₑ": 7.9, "effective_density_of_conduction_states_at_300_K_per_cm3": 5.6e+20, "distance_to_the_next_conduction_band_of_its_spin_eV": 0.03, "hole_mass_mₑ": 8.1, "hole_masses_by_direction_mₑ": {"in the ab plane": 8.0, "along c": 8.4}, "hole_density_of_states_mass_mₑ": 7.2, "effective_density_of_valence_states_at_300_K_per_cm3": 4.8e+20, "distance_to_the_next_valence_band_of_its_spin_eV": 0.52}, "ground_state": {"method": "r²SCAN+U", "program": "dft", "energy_above_hull_meV_per_atom": 12, "magnetic_order": "antiferromagnetic", "kind_of_order_is_decided_in_this_method": false}, "notes_on_the_results": {"notes": ["The gap of these bands, 0.44 eV, is well under HSE06's, 1.80, but HSE06 can overstate the gaps of such compounds, so either may be the nearer.", "The real crystal may be a metal, without these band edges.", "The magnetic cell is twice as large as the crystal's primitive cell. That folds the bands, so the next band can be the same one, brought from another wavevector.", "The remaining notes are on the crystal's structure and ground state.", "The magnetic order is in doubt, since the runs that ranked the orders may have filled the orbitals differently.", "In its magnetic order, a distortion strains the crystal by up to 0.7% and shifts atoms by up to 0.03 Å, which is averaged out in the structure that is given.", "The crystal has moments on Ru, which has no U, and in our tests on such compounds the gap in r²SCAN+U was typically a third of HSE06's.", "The ground state leaves out spin–orbit coupling, which is strong on Ru, and can change or remove the moments, and with them the order and any gap."], "on_the_method": {"known_error": "We have no test on magnets or on bands as narrow as its electrons' and holes', whose masses depend strongly on the functional and the U, and whose real carriers often hop as small polarons."}}, "run_times": {"this_property": ["r²SCAN+U single point with band energies, 4 runs (30 atoms, 100 k-points, spin-polarised): from 89 s (bands at 46 k-points) to 4.1 min (bands at 320 k-points) on 16 vCPUs (AMD EPYC), summing to 12 min.", "BoltzTraP2, band interpolation and Boltzmann transport (30 atoms, 10 bands, 151 irreducible k-points): 5 s on 4 vCPUs (Intel Xeon).", "Together these used 3.1 vCPU-hours."]}}